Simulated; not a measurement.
{"material": "amorphous Ta₀.₈Y₀.₂O₂.₃ on monolayer WS₂", "family": "amorphous insulators on monolayer channels", "design": {"channel": "WS2", "host": "Ta", "guest": "Y", "share": 0.2, "nitrogen": 0}, "what": "one periodic stack of amorphous Ta₀.₈Y₀.₂O₂.₃ and monolayer WS₂, with two interfaces", "formula": "Ta27W12Y7H8O82S24", "method": "A stack is periodic, with one perfect trigonal prismatic sheet of 12 formula units between the two faces of a film of the insulator. The film was melted and quenched alone by the learned potential PET-MAD, with every mass set to 25 u, and four hydrogens on each face, which extra anions balance (two H₂O in an oxide). Restraints kept it within 21 Å, the anions apart, and each hydrogen on an anion near its face. That potential, with D3's dispersion, laid the sheet on the film and set the stack's height. Then r²SCAN+rVV10 relaxed its atoms for up to about eight steps at Γ, and r²SCAN at one other k-point lined up the sheet and the film's middle by the potentials at their atoms. The insulator's edges are medians over 6 cells of the glass alone, which PET-MAD quenched and r²SCAN relaxed. They are from PBE0 with 1/ε∞ of exact exchange, in one snapshot of PET-MAD's zero-point and 300 K vibrations. The sheet is cut from the 2H crystal, as r²SCAN+rVV10 relaxes that. Its edges are the free sheet's in HSE06, each moved as spin–orbit coupling moves r²SCAN's. The code is our DFT code, but for the crystal, the spin–orbit shifts and the glass's ε∞, which are VASP's.", "check_against_measurements": {"summary": "This method failed its check, against 20 barriers for holes by photoemission on MoS₂ and WS₂ of one or more layers. A change of insulator was 1.31 eV off (root mean square), where 0.5 was allowed and predicting no change gives 1.28. The values were 1.0 eV off, and the worst, one each of TiO₂ and ZnO, 2.5 eV. Three changes of channel on silica were 0.95 eV off, against 0.57. Six conduction edges by internal photoemission were from 0.4 eV too low to 1.4 eV too high. These figures are from before hydrogen was tethered to the anions in the melt. The channel's gap, which the barrier for electrons subtracts, is unchecked, as are the density, the permittivity and the bonds.", "properties": {}}, "caveats": ["The barriers rest on the dipoles of the film's faces, which the potential and the assumed amount of hydrogen set, and the standard errors leave that out. The potential feels no long-range field, and nothing keeps a film unpolarised. So a stack's barriers are for the film's middle, between faces whose own can differ by 2 eV. An insulator that is grown on a sheet may meet it quite differently, and its screening of the sheet's gap isn't included.", "A stack has a gap if r²SCAN gives it over 0.3 eV at its one k-point. The others are averaged in, and the mean is unsound if they are the majority.", "By our own rule, a cell is partly crystallised if its cations' strongest Bragg peak is over half a perfect crystal's. Glassy ones have 0.15 to 0.4 of it, and some lie between.", "The hybrid's gaps of these glasses can miss those of real films by about 2 eV either way. Silica's is 9.9 eV against a measured 8.9 (Afanas'ev and Stesmans, 2000).", "The quick quench leaves defects in some films, such as molecules of water, or silicon with under four anions."], "this_stack": {"electron_barrier_ev": 0.855, "hole_barrier_ev": 2.627, "r2scan_gap_at_one_k_point_ev": 2.351}, "mean_of_all_stacks": {"electron_barrier_ev": 1.006, "hole_barrier_ev": 2.474, "percent_with_a_gap": 100.0}, "partly_crystallised": false, "strongest_bragg_peak_of_the_cations": 0.344, "closest_pair_across_without_hydrogen": {"atoms": "S–O", "angstrom": 2.85}, "hydrogens_on_no_anion": 0, "oxygens_with_two_or_more_hydrogens": 1, "quench_ps": 15.3, "structure_from_learned_potential": {"lattice_angstrom": [[10.97, 0.0, 0.0], [-5.485, 9.5, 0.0], [0.0, 0.0, 24.967]], "sites_fractional": [["W", 0.1447, 0.6508, 0.0566], ["S", 0.8098, 0.3179, 0.9944], ["S", 0.811, 0.3175, 0.1194], ["W", 0.3111, 0.9835, 0.0562], ["S", 0.9768, 0.65, 0.9942], ["S", 0.978, 0.652, 0.1191], ["W", 0.1444, 0.1508, 0.0567], ["S", 0.81, 0.8169, 0.9942], ["S", 0.8123, 0.8196, 0.1192], ["W", 0.3111, 0.4849, 0.0567], ["S", 0.9793, 0.1523, 0.994], ["S", 0.9781, 0.1514, 0.1189], ["W", 0.4772, 0.8177, 0.057], ["S", 0.1446, 0.4841, 0.994], ["S", 0.144, 0.484, 0.1191], ["W", 0.4767, 0.3172, 0.0574], ["S", 0.1445, 0.9845, 0.9936], ["S", 0.1439, 0.9829, 0.1181], ["W", 0.6439, 0.6519, 0.0577], ["S", 0.3107, 0.317, 0.9947], ["S", 0.3103, 0.3185, 0.1188], ["W", 0.8112, 0.9849, 0.0563], ["S", 0.478, 0.6517, 0.9948], ["S", 0.4768, 0.651, 0.12], ["W", 0.6437, 0.1505, 0.0568], ["S", 0.3114, 0.8172, 0.9938], ["S", 0.3102, 0.8178, 0.1193], ["W", 0.8108, 0.4841, 0.0574], ["S", 0.4778, 0.1519, 0.9941], ["S", 0.4762, 0.15, 0.1194], ["W", 0.9774, 0.8174, 0.0562], ["S", 0.6435, 0.4847, 0.9967], ["S", 0.6438, 0.4847, 0.1202], ["W", 0.9775, 0.3179, 0.0565], ["S", 0.644, 0.9839, 0.9938], ["S", 0.6452, 0.9846, 0.1192], ["Ta", 0.1859, 0.0655, 0.6549], ["Ta", 0.0126, 0.8559, 0.3175], ["O", 0.8317, 0.6977, 0.3262], ["O", 0.8097, 0.1061, 0.4658], ["O", 0.4121, 0.4323, 0.5468], ["O", 0.4375, 0.153, 0.2577], ["O", 0.8762, 0.6562, 0.6662], ["O", 0.8646, 0.4211, 0.6499], ["O", 0.4733, 0.4683, 0.8995], ["O", 0.6852, 0.5561, 0.5006], ["O", 0.8454, 0.4579, 0.7773], ["Ta", 0.3238, 0.7612, 0.8081], ["O", 0.9778, 0.9489, 0.6683], ["O", 0.6522, 0.2286, 0.8426], ["Ta", 0.765, 0.2256, 0.6315], ["O", 0.4618, 0.9803, 0.5178], ["O", 0.003, 0.4727, 0.4483], ["O", 0.6342, 0.2749, 0.5856], ["Y", 0.4984, 0.3621, 0.6106], ["O", 0.6342, 0.3796, 0.3119], ["O", 0.6806, 0.7452, 0.6974], ["Ta", 0.5925, 0.1737, 0.5164], ["Ta", 0.4173, 0.0095, 0.6931], ["O", 0.2615, 0.2125, 0.4202], ["O", 0.4565, 0.4788, 0.7856], ["Y", 0.3189, 0.7792, 0.3293], ["O", 0.2543, 0.3176, 0.3207], ["Ta", 0.8833, 0.2788, 0.4265], ["O", 0.6812, 0.8299, 0.5036], ["O", 0.5285, 0.4027, 0.4081], ["O", 0.2152, 0.9293, 0.6926], ["O", 0.9508, 0.3711, 0.8728], ["O", 0.998, 0.188, 0.5581], ["O", 0.7202, 0.4952, 0.8843], ["Ta", 0.44, 0.5745, 0.8492], ["O", 0.3976, 0.1505, 0.6516], ["Y", 0.0026, 0.4632, 0.7236], ["Ta", 0.3802, 0.5288, 0.2986], ["O", 0.9716, 0.8964, 0.248], ["Y", 0.951, 0.0876, 0.7284], ["O", 0.213, 0.3509, 0.487], ["O", 0.5472, 0.9566, 0.8514], ["O", 0.7952, 0.919, 0.5974], ["O", 0.4515, 0.561, 0.4606], ["O", 0.1548, 0.6351, 0.7792], ["O", 0.9661, 0.1295, 0.3142], ["O", 0.1816, 0.1744, 0.715], ["Ta", 0.7034, 0.9355, 0.8457], ["O", 0.2502, 0.2557, 0.6165], ["O", 0.3827, 0.6762, 0.264], ["O", 0.9912, 0.2905, 0.7739], ["O", 0.8614, 0.089, 0.8771], ["O", 0.4303, 0.9188, 0.7578], ["O", 0.4306, 0.6945, 0.5605], ["Ta", 0.4008, 0.3519, 0.4646], ["Y", 0.5633, 0.1593, 0.3434], ["Ta", 0.9819, 0.6183, 0.6125], ["O", 0.7276, 0.1185, 0.5642], ["Ta", 0.4976, 0.6023, 0.7166], ["O", 0.1779, 0.4838, 0.5865], ["Ta", 0.1859, 0.3314, 0.5624], ["O", 0.9372, 0.7622, 0.579], ["O", 0.5349, 0.9616, 0.3077], ["O", 0.6442, 0.6306, 0.5956], ["O", 0.1743, 0.147, 0.2108], ["Ta", 0.2974, 0.6907, 0.6115], ["O", 0.4072, 0.8737, 0.6434], ["Ta", 0.8104, 0.4064, 0.8467], ["O", 0.4547, 0.6958, 0.7808], ["Ta", 0.5608, 0.6456, 0.5259], ["O", 0.6234, 0.1319, 0.6806], ["O", 0.0093, 0.9562, 0.3823], ["O", 0.1867, 0.0694, 0.3126], ["O", 0.6277, 0.7403, 0.8641], ["Ta", 0.0679, 0.8903, 0.5217], ["O", 0.377, 0.1688, 0.859], ["O", 0.2287, 0.3825, 0.8475], ["O", 0.4277, 0.1437, 0.7597], ["O", 0.3326, 0.6589, 0.8707], ["O", 0.7848, 0.2514, 0.3659], ["O", 0.2699, 0.5568, 0.3535], ["Ta", 0.0323, 0.2576, 0.8428], ["O", 0.9824, 0.6384, 0.86], ["Ta", 0.8393, 0.535, 0.4808], ["O", 0.1686, 0.7335, 0.5738], ["O", 0.7587, 0.9601, 0.7768], ["O", 0.8043, 0.5253, 0.4059], ["O", 0.4622, 0.2445, 0.5078], ["O", 0.355, 0.9802, 0.371], ["O", 0.9039, 0.2088, 0.6689], ["Ta", 0.3695, 0.9465, 0.4445], ["Ta", 0.6754, 0.5254, 0.355], ["Ta", 0.1078, 0.154, 0.3664], ["O", 0.4997, 0.451, 0.6874], ["O", 0.9002, 0.5069, 0.5528], ["Ta", 0.3026, 0.2228, 0.261], ["O", 0.168, 0.0038, 0.5812], ["O", 0.0495, 0.2766, 0.4028], ["O", 0.9668, 0.9737, 0.5012], ["O", 0.369, 0.6143, 0.6723], ["Y", 0.2239, 0.5298, 0.4367], ["O", 0.4035, 0.4199, 0.2413], ["O", 0.2901, 0.8942, 0.8438], ["O", 0.99, 0.7194, 0.4794], ["Ta", 0.4568, 0.079, 0.8263], ["Ta", 0.8274, 0.0184, 0.5302], ["Ta", 0.8061, 0.7737, 0.6371], ["O", 0.5493, 0.1207, 0.4354], ["O", 0.5502, 0.598, 0.3344], ["O", 0.122, 0.7745, 0.3123], ["O", 0.3264, 0.7628, 0.4273], ["O", 0.0665, 0.1191, 0.8122], ["O", 0.2226, 0.9643, 0.4736], ["Y", 0.3005, 0.2443, 0.7916], ["O", 0.7587, 0.3188, 0.48], ["O", 0.125, 0.6191, 0.6616], ["H", 0.5962, 0.9401, 0.2874], ["H", 0.9484, 0.0789, 0.2809], ["H", 0.0415, 0.98, 0.2283], ["H", 0.4279, 0.0852, 0.2311], ["H", 0.7684, 0.596, 0.8877], ["H", 0.0517, 0.6629, 0.8313], ["H", 0.5581, 0.4593, 0.9], ["H", 0.0337, 0.6666, 0.8935]]}, "structure_after_r2scan": {"lattice_angstrom": [[10.97, 0.0, 0.0], [-5.485, 9.5, 0.0], [0.0, 0.0, 24.967]], "sites_fractional": [["W", 0.144, 0.6429, 0.055], ["S", 0.8094, 0.3096, 0.9926], ["S", 0.8102, 0.309, 0.1183], ["W", 0.3099, 0.9755, 0.0546], ["S", 0.9764, 0.6418, 0.9922], ["S", 0.9777, 0.6437, 0.118], ["W", 0.144, 0.1426, 0.0555], ["S", 0.8098, 0.8092, 0.992], ["S", 0.8112, 0.8106, 0.1179], ["W", 0.3104, 0.4763, 0.055], ["S", 0.9793, 0.1448, 0.9924], ["S", 0.9769, 0.1429, 0.118], ["W", 0.4768, 0.8096, 0.0552], ["S", 0.1437, 0.476, 0.9921], ["S", 0.144, 0.4765, 0.118], ["W", 0.4766, 0.3095, 0.0554], ["S", 0.1436, 0.9763, 0.9918], ["S", 0.1433, 0.9746, 0.1175], ["W", 0.6435, 0.6435, 0.0556], ["S", 0.3094, 0.3081, 0.9925], ["S", 0.3106, 0.3106, 0.1174], ["W", 0.8109, 0.9767, 0.0547], ["S", 0.4772, 0.6435, 0.9926], ["S", 0.4763, 0.643, 0.1183], ["W", 0.6436, 0.1427, 0.0552], ["S", 0.3104, 0.8093, 0.9918], ["S", 0.3102, 0.8096, 0.118], ["W", 0.8102, 0.476, 0.0559], ["S", 0.4774, 0.1433, 0.9922], ["S", 0.476, 0.1417, 0.118], ["W", 0.977, 0.8094, 0.0547], ["S", 0.6437, 0.4766, 0.9941], ["S", 0.6433, 0.4764, 0.1188], ["W", 0.9771, 0.3099, 0.0552], ["S", 0.6435, 0.976, 0.992], ["S", 0.6442, 0.9761, 0.1179], ["Ta", 0.1869, 0.074, 0.6564], ["Ta", 0.0164, 0.8646, 0.3181], ["O", 0.8349, 0.7059, 0.3273], ["O", 0.8131, 0.1152, 0.4678], ["O", 0.4147, 0.4363, 0.5473], ["O", 0.4396, 0.1613, 0.2595], ["O", 0.8713, 0.6593, 0.6674], ["O", 0.8638, 0.4255, 0.651], ["O", 0.4729, 0.457, 0.8962], ["O", 0.6865, 0.5627, 0.5018], ["O", 0.8475, 0.4437, 0.773], ["Ta", 0.3218, 0.7555, 0.8082], ["O", 0.9776, 0.954, 0.6691], ["O", 0.6506, 0.2171, 0.8385], ["Ta", 0.7645, 0.2301, 0.633], ["O", 0.464, 0.9852, 0.5196], ["O", 0.0057, 0.4795, 0.4501], ["O", 0.6357, 0.2781, 0.5873], ["Y", 0.5009, 0.367, 0.6119], ["O", 0.6406, 0.389, 0.3121], ["O", 0.6789, 0.7525, 0.6979], ["Ta", 0.5963, 0.1777, 0.5176], ["Ta", 0.4153, 0.0118, 0.6939], ["O", 0.2643, 0.2184, 0.4214], ["O", 0.4414, 0.4721, 0.7838], ["Y", 0.3218, 0.7868, 0.3303], ["O", 0.2554, 0.3241, 0.3213], ["Ta", 0.8856, 0.2865, 0.4276], ["O", 0.6826, 0.8365, 0.5045], ["O", 0.5321, 0.4068, 0.4089], ["O", 0.2129, 0.9316, 0.691], ["O", 0.9444, 0.3613, 0.8737], ["O", 0.0032, 0.1908, 0.5591], ["O", 0.7159, 0.4853, 0.8778], ["Ta", 0.4359, 0.567, 0.8493], ["O", 0.3975, 0.1554, 0.6528], ["Y", 0.0076, 0.4504, 0.7208], ["Ta", 0.3815, 0.5357, 0.2993], ["O", 0.9754, 0.9047, 0.2489], ["Y", 0.9467, 0.0854, 0.7316], ["O", 0.2163, 0.3566, 0.4881], ["O", 0.5383, 0.9454, 0.8522], ["O", 0.7956, 0.9276, 0.5989], ["O", 0.4539, 0.5658, 0.4611], ["O", 0.1569, 0.6282, 0.7767], ["O", 0.9666, 0.1364, 0.3157], ["O", 0.1792, 0.1777, 0.7171], ["Ta", 0.6966, 0.9264, 0.8472], ["O", 0.2548, 0.2679, 0.6195], ["O", 0.3858, 0.685, 0.2655], ["O", 0.9933, 0.2857, 0.7771], ["O", 0.854, 0.0778, 0.8791], ["O", 0.4278, 0.9169, 0.7573], ["O", 0.4281, 0.6977, 0.5603], ["Ta", 0.4044, 0.3568, 0.4653], ["Y", 0.5659, 0.1689, 0.345], ["Ta", 0.9793, 0.6234, 0.6146], ["O", 0.7321, 0.1253, 0.5654], ["Ta", 0.4962, 0.6051, 0.7166], ["O", 0.1754, 0.4885, 0.5857], ["Ta", 0.19, 0.3382, 0.5635], ["O", 0.9386, 0.7704, 0.5808], ["O", 0.5369, 0.9717, 0.3092], ["O", 0.6452, 0.6401, 0.5958], ["O", 0.1744, 0.1516, 0.211], ["Ta", 0.2951, 0.6958, 0.6115], ["O", 0.4066, 0.8766, 0.6436], ["Ta", 0.8089, 0.3965, 0.8426], ["O", 0.459, 0.6979, 0.7819], ["Ta", 0.5608, 0.6519, 0.5265], ["O", 0.6221, 0.1331, 0.6815], ["O", 0.0132, 0.9645, 0.3833], ["O", 0.1881, 0.0773, 0.3135], ["O", 0.6239, 0.7308, 0.8642], ["Ta", 0.0702, 0.8961, 0.5233], ["O", 0.3761, 0.1609, 0.8606], ["O", 0.2235, 0.3729, 0.8514], ["O", 0.4199, 0.1388, 0.76], ["O", 0.3258, 0.6493, 0.8699], ["O", 0.7876, 0.2598, 0.367], ["O", 0.2714, 0.5642, 0.3546], ["Ta", 0.0279, 0.2478, 0.8466], ["O", 0.9789, 0.6281, 0.8533], ["Ta", 0.8401, 0.5413, 0.4817], ["O", 0.1679, 0.7418, 0.5748], ["O", 0.7532, 0.9572, 0.7784], ["O", 0.8064, 0.5322, 0.4069], ["O", 0.4666, 0.2496, 0.5085], ["O", 0.3565, 0.9882, 0.3731], ["O", 0.9069, 0.2196, 0.6729], ["Ta", 0.372, 0.9518, 0.4458], ["Ta", 0.6787, 0.5335, 0.3553], ["Ta", 0.1094, 0.1616, 0.3673], ["O", 0.51, 0.4602, 0.6877], ["O", 0.8996, 0.5138, 0.5545], ["Ta", 0.303, 0.2288, 0.2608], ["O", 0.1665, 0.0176, 0.5816], ["O", 0.0529, 0.286, 0.4038], ["O", 0.9672, 0.9769, 0.5012], ["O", 0.3665, 0.615, 0.6721], ["Y", 0.2261, 0.5343, 0.4377], ["O", 0.4021, 0.4265, 0.2417], ["O", 0.2835, 0.8859, 0.8427], ["O", 0.991, 0.7253, 0.4809], ["Ta", 0.4528, 0.0712, 0.8258], ["Ta", 0.8312, 0.0237, 0.5313], ["Ta", 0.8056, 0.7804, 0.6384], ["O", 0.555, 0.1227, 0.4371], ["O", 0.5505, 0.6031, 0.3359], ["O", 0.1261, 0.7835, 0.3138], ["O", 0.3293, 0.7687, 0.429], ["O", 0.0617, 0.1098, 0.8143], ["O", 0.2259, 0.9702, 0.4759], ["Y", 0.294, 0.2375, 0.7955], ["O", 0.7602, 0.3262, 0.4809], ["O", 0.1244, 0.6216, 0.6614], ["H", 0.5989, 0.953, 0.288], ["H", 0.9411, 0.0813, 0.2833], ["H", 0.0442, 0.9896, 0.2291], ["H", 0.4369, 0.0972, 0.2325], ["H", 0.7651, 0.5867, 0.8802], ["H", 0.0462, 0.6478, 0.824], ["H", 0.5596, 0.4503, 0.8952], ["H", 0.0329, 0.6597, 0.8862]]}, "definitions": "The barrier for holes is the channel's valence edge less the insulator's, and that for electrons is the insulator's conduction edge less the channel's. By our own rule, the glass's valence edge passes over one filled level for every 20 anions, which in oxides usually puts it 0.2 to 0.7 eV under the highest, and with nitrogen can put it further. Its conduction edge passes over up to as many empty levels that are spread over fewer than ten atoms.", "run_times": ["r²SCAN and HSE06 on the channel in our DFT code, 2 runs (3 to 12 atoms): 22 to 28 s each on 16 vCPUs (AMD EPYC, Intel Xeon).", "melt, quench and vibrations of the glass with PET-MAD, 6 runs (99 atoms): 1,159 to 2,492 s each on 4 vCPUs (AMD EPYC, Intel Xeon).", "r²SCAN relaxation of the glass in our DFT code, 6 runs (99 atoms): 208 to 518 s each on 16 vCPUs (AMD EPYC, Intel Xeon).", "levels of the glass in our DFT code, once with HSE06 and twice with dielectric-dependent PBE0, 6 runs (99 atoms): 199 to 825 s each on 16 vCPUs (AMD EPYC, Intel Xeon).", "melt and quench of the film with PET-MAD, 16 runs (124 atoms): 1,203 to 2,579 s each on 4 vCPUs (AMD EPYC, Intel Xeon).", "relaxation of the sheet on the film with PET-MAD and D3, 16 runs (160 atoms): 367 to 577 s each on 4 vCPUs (AMD EPYC, Intel Xeon).", "r²SCAN+rVV10 relaxation of the stack in our DFT code, 16 runs (160 atoms): 64 to 126 s each on 16 vCPUs (AMD EPYC, Intel Xeon)."]}